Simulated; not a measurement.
{"formula": "CaTi2O5", "space_group": "Cmcm", "property": "band gap under pressure", "method": {"name": "r²SCAN, from cells of slightly less and more volume with the shape and atoms relaxed, at 0 K", "program": "dft", "known_error": "In our tests of r²SCAN on nine mostly stiff crystals without moments, the gap's dE/d ln V was on average 1.0 eV from the measured one and its dE/dP 7 meV per GPa, though a soft crystal's error per GPa can be many times that."}, "notes": ["The remaining notes are on the crystal's structure and ground state.", "In a wide-gap oxide of Ti, V, Nb, Ta, Mo or W, the gap in r²SCAN is typically 0 to 15% below the measured edge of absorption, by our tests."], "caution": "Some of these results are doubtful; see the notes after them.", "structure": {"cell": {"a": 3.682, "b": 10.386, "c": 10.536}, "sites": [["Ca", "4c", 0, 0.1997, 0.25], ["Ti", "8f", 0, 0.1238, 0.5665], ["O", "4c", 0, 0.8196, 0.25], ["O", "8f", 0, 0.0449, 0.105], ["O", "8f", 0, 0.3174, 0.0553]], "relaxed_in": "r²SCAN", "starting_structure": "a calculated one from the Open Quantum Materials Database"}, "values": {"gap_slope_with_pressure_meV_per_GPa": 20.7, "gap_slope_with_log_volume_eV": -3.02, "least_direct_gap_slope_with_log_volume_eV": -0.26, "hydrostatic_bulk_modulus_GPa": 146}, "ground_state": {"method": "r²SCAN", "program": "dft", "energy_above_hull_meV_per_atom": 74, "band_gap_eV": 3.19, "magnetic_order": "none"}, "notes_on_the_results": {"notes": ["With 2% less and more volume (steps of 0.02 in ln V), and the shape and atoms relaxed, the pressure changes by +3.15 and −2.67 GPa, which is a bulk modulus of 146 GPa. Each 1% of volume changes a by 0.13%, b by 0.42% and c by 0.44%.", "The r²SCAN gap changes by +63 meV when squeezed and by −58 meV when stretched, so dE/d ln V is −3.02 eV and dE/dP is 20.7 meV per GPa.", "The least direct gap changes by +8 meV when squeezed and by −3 meV when stretched, so its dE/d ln V is −0.26 eV and its dE/dP is 1.8 meV per GPa. The two sides differ, so that slope is rough.", "A slope of under 1 eV in the volume is within the method's error, so even its sign is unsure.", "The remaining notes are on the crystal's structure and ground state.", "The crystal lies 74 meV per atom above another structure of this formula, one built by analogy with a form of CaGe₂O₅, in space group Pbam."]}, "run_times": {"this_property": ["r²SCAN relaxation in a fixed cell, 8 runs (16 atoms, 180 k-points): from 7 s (1 step) to 23 s (6 steps) on 16 vCPUs, summing to 1.8 min.", "r²SCAN single point with band energies, 3 runs (16 atoms, 48 k-points): from 13 s (bands at 29 k-points) to 14 s (bands at 30 k-points) on 4 vCPUs (AMD EPYC), summing to 40 s.", "Together these used 31 vCPU-minutes."]}}